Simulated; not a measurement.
{"formula": "Fr2AgAmCl6", "space_group": "Fm-3m", "property": "magnetic ground state among collinear orders", "method": {"name": "r²SCAN+rVV10", "program": "dft", "known_error": "On compounds of Ce, Yb and the actinides in our tests, it told rightly whether a magnet has a net moment or is an antiferromagnet in 29 of 41, and gave moments to 30 of 43 that have no magnetic order."}, "notes": ["The moments are spins alone, and a site's is that within a sphere whose radius is about 0.4 of its atom's shortest bond.", "The values with spin–orbit coupling rest on a further run, with no atom moved and the spins started along c. All the others leave it out.", "Nearly all the compounds of Am and Fr from which the hull is built are copies of like elements' compounds, so a missing competing phase is likelier than usual.", "A partly filled 5f shell has several states in r²SCAN, and a calculation can end in one that is up to 0.1 eV per atom above the lowest, with another gap and another ranking of the magnetic orders. In our tests against measurement, r²SCAN bound trivalent americium too weakly, by about 0.8 eV for each Am atom, and tetravalent by 0.4. So it can make americium divalent where it really isn't.", "The moments on americium are the spins alone, without the orbital moment. In trivalent americium, the usual kind, the orbital moment cancels the spin, so americium may really have no moment.", "r²SCAN puts the filled 5f levels of americium too high and the empty ones too low, so the real gap may be much wider than r²SCAN's, as it was by 1.5 to 2 eV in our tests of three dioxides."], "caution": "Some of these results are doubtful; see the notes after them.", "structure": {"cell": {"a": 10.781}, "sites": [["Fr", "8c", 0.25, 0.25, 0.25], ["Ag", "4a", 0, 0, 0], ["Am", "4b", 0.5, 0.5, 0.5], ["Cl", "24e", 0.2501, 0, 0]], "relaxed_in": "r²SCAN+rVV10", "starting_structure": "a guess, made by putting other elements into another crystal's structure, with its cell estimated from like compounds, by learned potentials and a fit to DFT's volumes"}, "values": {"magnetic_order": "antiferromagnetic", "kind_of_order_is_decided_in_this_method": false, "net_moment_μB_per_formula_unit": 0.0, "site_moments_μB": {"Am": [5.75, -5.75]}, "with_spin_orbit": {"sizes_of_spin_moments_μB": {"Am": 5.55}}, "without_it_on_the_same_k_points": {"sizes_of_spin_moments_μB": {"Am": 5.75}}, "list_of_orders_from_another_structure_or_filling": [{"order": "the ground state's order (spins opposed in 7/12 of the Am–Am pairs at 7.61 Å)", "energy_meV_per_magnetic_atom": -137}, {"order": "spins opposed in 2/3 of the Am–Am pairs at 7.61 Å", "energy_meV_per_magnetic_atom": -34}, {"order": "spins opposed in half of the Am–Am pairs at 7.61 Å", "energy_meV_per_magnetic_atom": -26}, {"order": "parallel spins", "energy_meV_per_magnetic_atom": 0}]}, "ground_state": {"method": "r²SCAN+rVV10", "program": "dft", "energy_above_hull_meV_per_atom": 0}, "notes_on_the_results": {"notes": ["By their coarse meshes of k-points, the list's energies can be several meV off.", "The magnetic order is undecided, since the lowest states are too close to rank with confidence. One of them has a net moment of 6.0 μB per formula unit, and the values are for another. Spins are opposed in 7/12 of the Am–Am pairs at 7.62 Å and in half at 10.78 Å. With its spins parallel, the net moment is 6.00 μB per formula unit, which counts the spin outside the spheres too.", "This is the lowest state found from eight collinear starts. The list's distances and energies, per Am, are from rougher runs with fewer k-points, on the structure to which parallel spins first relaxed. With the two compared states relaxed and with the full k-points, this state lies 0.5 meV per Am below parallel spins. In the list, the states at −34, −26 and 0 are metals.", "The starting structure's symmetry leaves electrons in a partly filled degenerate level, which this order's lower symmetry splits. Parallel spins weren't found with the same distortion, so the small difference between the two may hold more than a coupling of the spins.", "Spin–orbit coupling, which the search of orders leaves out, splits an f shell's levels by itself, so the real crystal may gain nothing by distorting.", "In its magnetic order, a distortion strains the crystal by up to 0.7% and shifts atoms by up to 0.03 Å, which is averaged out in the structure that is given.", "The list is from before parallel spins gained 140 meV per Am, so its differences hold much of that gain, and aren't couplings of the spins.", "The ground state's band edges weren't searched for again with spin–orbit coupling, so its gap with that may be too wide."]}}